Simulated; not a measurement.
{"formula": "Ti3SiC2", "space_group": "P6_3/mmc", "property": "relaxed structure and ground state", "method": {"name": "vdW-DF2", "program": "VASP 6.6.1", "in_general": "The crystal is relaxed with density functional theory in VASP, a plane-wave PAW code, using vdW-DF2, a nonlocal van der Waals functional, with spin. DFT starts from a learned potential's guess (PET-MAD or PET-OMat) where that lies near the starting structure, and from the starting structure too where the guess goes far. A few collinear magnetic orders are tried wherever a moment survives, and the relaxation keeps the starting symmetry unless such an order lowers it. All this is at 0 K, for perfectly ordered crystals, without zero-point energy, spin–orbit coupling or a Hubbard U. VASP gives the energies, forces and stresses, and our own optimiser moves the atoms and the cell, with the stress corrected for the finite cutoff."}, "values": {"volume_Å3_per_atom": 12.72, "density_g_per_cm3": 4.26, "formation_energy_eV_per_atom": -0.702, "band_gap_eV": 0.0, "magnetic_order": "none"}, "structure": {"cell": {"a": 3.138, "c": 17.906}, "sites": [["Ti", "2a", 0, 0, 0], ["Ti", "4f", "1/3", "2/3", 0.1351], ["Si", "2b", 0, 0, 0.25], ["C", "4f", "1/3", "2/3", 0.573]], "relaxed_in": "vdW-DF2", "starting_structure": "a measured one from the Crystallography Open Database", "before_relaxation": {"space_group": "P6_3/mmc", "cell": {"a": 3.058, "c": 17.623}, "sites": [["Ti", "2a", 0, 0, 0], ["Ti", "4f", "1/3", "2/3", 0.1355], ["Si", "2b", 0, 0, 0.25], ["C", "4f", "1/3", "2/3", 0.5722]]}}, "measured": ["Measured at an unlisted temperature: a = 3.058 Å and c = 17.623 Å (Kisi et al., Journal of Physics and Chemistry of Solids, 1998; COD 9009647). The relaxed volume is 7.0% larger. In the measured cell, the relaxed fractional coordinates put every atom within 0.02 Å of its measured place."], "notes_on_the_results": {"notes": ["Relaxed Ti₃SiC₂: space group P6_3/mmc, 12 atoms in the primitive cell, 12.72 Å³ per atom, 4.26 g/cm³", "Neighbours: Ti1 has 6 C at 2.23 Å and 12 Ti (6 at 3.02 and 6 at 3.14 Å) [TiC₆ octahedron]. Ti2 has 3 C at 2.13 Å, 3 Si at 2.74 Å and 9 Ti (3 at 3.02 and 6 at 3.14 Å). Si has 6 Ti at 2.74 Å. C has 6 Ti (3 at 2.13 and 3 at 2.23 Å) [CTi₆ octahedron, angles 88 to 95°]. The shortest Si–Si distance is 3.14 Å.", "Formation energy: −0.702 eV per atom, from hcp Ti (space group P6_3/mmc), Si (space group Fd-3m) and graphite (space group P6_3/mmc).", "Magnetism: no moments. No lower state came from starting with parallel spins.", "Band gap (vdW-DF2): none, so it is a metal. The density of states at the Fermi level, averaged over about 0.1 eV, is 0.35 per eV per atom."]}, "run_times": {"this_calculation": ["VASP, vdW-DF2 single point, 4 runs (12 atoms): from 52 s (36 k-points, spin-polarised, light settings) to 2.5 min (507 k-points) on 16 vCPUs, summing to 6.5 min.", "The learned potential PET-OMat, finite-difference Hessian to precondition DFT's relaxation, 2 runs (12 atoms): 5 to 16 s each on 4 vCPUs.", "VASP, vdW-DF2 relaxation, 2 runs (12 atoms): 4.8 min (200 k-points, 4 steps) and 5.9 min (507 k-points, 3 steps) on 16 vCPUs.", "VASP, vdW-DF2 single point with band energies (12 atoms, 441 k-points, bands at 90 k-points): 2.8 min on 16 vCPUs (AMD EPYC).", "Together these used 5.4 vCPU-hours."]}}